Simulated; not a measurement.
{"material": "amorphous SiO₂/largely crystalline HfO₂ with an oxide layer of 75% Be and 25% Tb", "family": "dipole layers between amorphous silica and largely crystalline hafnia", "design": {"dopant": "Be", "codopant": "Tb", "share": 25}, "added_cations_1e14_per_cm2": {"Be": 5.44, "Tb": 1.81}, "method": "Learned potentials made this structure. NEP89 quenched the two films, and PET-MAD relaxed them, and then, with every mass set to 25 u, melted the middle of the stack at 5000 K, held it at 3200 K for 4.5 ps, cooled it to 1400 K in 9 ps and then to 100 K, and relaxed it. r²SCAN in our DFT code at 500 eV (PAW, Γ point, dipole correction) then relaxed it for up to 12 steps, towards 0.12 eV/Å. Atoms tagged 0 stayed where the potentials put them, and those tagged 2 moved as one body. The undoped stacks' and crystalline oxides' values were calculated beforehand in our DFT code, with the same PAW files. A threshold shift is the vacuum step of a blank, which is the same stack with a layer of HfO₂, less this stack's. The learned potential is poor for open 4f shells, so it melted Y in place of Tb, and only the DFT relaxation tells the two apart. There Tb is trivalent, with its 4f electrons held in the core, so their levels are left out of the gap.", "check_against_measurements": "This method missed its check: for six elements, differences between mean shifts were 0.32 V off, where 0.25 was allowed and predicting no change gives 0.44. That supports a large change's direction, and not its size. The other quantities are unchecked. No measured shift was compared for Be. No measured shift was compared for Tb.", "limits": "There is no silicon channel, gate metal or fixed charge, and the layer was put at the interface by hand. The potentials have no explicit long-range electrostatics. PET-MAD's energies favour large dipoles more than r²SCAN's do, so it probably exaggerates differences between layers. The slab's free faces can set its gap. The melt's height is fixed by an assumed volume for each oxide, which the added thickness mostly repeats.", "note": "This is one small glass. Its step scatters from glass to glass by 0.6 to 1.2 V, depending on the layer, so only the mean of many is a prediction. A state's shares are as our DFT code divides it among the atoms, and another division would give other shares.", "caution": "Some of these results are doubtful; see the notes after them.", "zero_of_the_shifts": "The blank only adds HfO₂ to HfO₂, which should shift nothing, yet its vacuum step lies 0.26 ± 0.05 V from that of the stack with no layer, for an unknown cause. So the zero of these shifts is unsure by about that much, and those from the blank were mostly more negative than the measured ones. This layer's mean shift is negative from the blank and positive from the stack with no layer, so the calculation doesn't show which way it moves a threshold.", "threshold_shift_of_all_cells_V": {"mean": -0.131, "standard_error": 0.073, "cells": 128, "mean_from_the_stack_with_no_layer": 0.133}, "r2SCAN": {"vacuum_step_hafnia_less_silica_eV": -0.036, "slab_gap_eV": 4.338, "highest_filled_state_shares": {"Si": 0.0, "O": 0.94, "Hf": 0.06, "Be": 0.0, "Tb": 0.0}, "lowest_empty_state_shares": {"Si": 0.02, "O": 0.44, "Hf": 0.45, "Be": 0.01, "Tb": 0.07}, "threshold_shift_V": -0.36, "largest_force_left_eV_per_angstrom": 0.184, "dopants": {"Be": {"effective_coordination_number": 3.05, "oxygen_bond_angstrom": 1.564, "share_of_its_oxygens_on_Si": 0.08, "share_of_its_oxygens_on_Hf": 0.92}, "Tb": {"effective_coordination_number": 5.72, "oxygen_bond_angstrom": 2.31, "share_of_its_oxygens_on_Si": 0.46, "share_of_its_oxygens_on_Hf": 0.69}}, "Si_O_Si_bridges": 42, "oxygens_on_one_Si": 13, "O_O_bonds": 0}, "structure_from_the_learned_potentials": {"cell_angstrom": [10.5, 10.5, 29.0], "elements": "Si O O Si Si Si Si O O Si Si O Si O O O O O O Si O O Si O O O O Si O Si O Si O O O O O O Si O O O Si O Si O Si Si O Si O Si Si O O Si O O O O O O O Si O Si O O O O O O O O O O Hf O O O O O O Hf Hf O Hf Hf Hf Hf O Hf O O Hf Hf Hf O O O O O O Hf Hf O O O O O O O Hf O O Hf O O O O O Hf O Hf O O O O O O O Hf O Hf O Hf Hf O O O Hf O Hf Hf O Be O O Be Be O Tb O Be O O Tb Be O O Be", "tags": "11100111110010101000110110011010100010101011100001110010100110110111010111121121121111111211121121112122112111212211122121112212122112112111221111111111111111111", "positions_angstrom": [[0.878, 0.778, 12.774], [4.086, 4.659, 10.653], [3.341, 6.814, 12.236], [3.596, 3.694, 6.604], [5.059, 10.08, 8.424], [6.916, 2.359, 11.978], [3.015, 5.311, 11.694], [5.379, 2.667, 12.525], [3.763, 2.717, 14.795], [3.532, 8.078, 11.159], [6.963, 6.134, 8.191], [6.933, 4.547, 8.482], [0.849, 9.304, 10.664], [4.485, 0.013, 5.213], [7.687, 5.08, 14.306], [4.47, 0.942, 7.727], [1.629, 10.461, 11.565], [0.477, 1.61, 7.87], [4.698, 9.013, 7.276], [1.615, 8.083, 7.062], [5.216, 4.77, 14.098], [10.138, 5.76, 9.34], [4.222, 6.594, 6.556], [10.123, 3.996, 11.323], [7.564, 3.289, 10.828], [10.227, 4.294, 7.213], [6.672, 10.283, 8.59], [6.976, 9.907, 12.596], [1.581, 5.154, 15.529], [5.058, 1.201, 6.21], [1.622, 2.571, 16.267], [3.952, 9.093, 5.812], [10.331, 10.21, 9.737], [4.401, 7.62, 5.276], [2.312, 8.982, 5.853], [0.42, 6.954, 6.99], [4.393, 4.862, 18.728], [8.428, 6.353, 7.488], [4.085, 3.322, 9.684], [5.656, 6.439, 7.299], [2.173, 8.394, 10.284], [4.059, 3.789, 8.151], [5.134, 3.156, 14.107], [3.113, 2.238, 10.299], [7.025, 3.181, 9.292], [4.502, 2.638, 5.76], [7.608, 0.792, 7.691], [0.862, 3.185, 7.688], [8.03, 2.126, 8.562], [6.272, 7.262, 10.941], [1.976, 1.838, 13.203], [0.546, 4.721, 10.178], [9.959, 5.845, 7.729], [2.048, 3.235, 6.587], [6.772, 8.648, 11.624], [10.395, 0.1, 8.124], [7.104, 6.892, 9.62], [1.39, 3.783, 9.114], [3.802, 5.15, 5.955], [4.39, 10.005, 9.879], [0.403, 10.297, 13.944], [8.996, 0.065, 7.262], [6.082, 7.303, 14.472], [6.388, 5.856, 13.735], [0.916, 9.347, 7.863], [9.668, 3.003, 12.509], [5.57, 2.581, 9.692], [4.783, 7.46, 10.334], [6.688, 1.162, 6.375], [1.628, 5.592, 10.932], [2.917, 7.122, 7.471], [6.418, 6.13, 12.121], [1.319, 0.697, 19.672], [9.524, 4.222, 16.639], [1.087, 8.663, 19.123], [6.87, 0.268, 23.787], [4.2, 8.739, 14.386], [0.633, 7.528, 14.819], [8.8, 6.045, 22.147], [8.366, 9.84, 13.341], [7.456, 9.006, 16.271], [10.064, 4.004, 21.405], [3.019, 10.294, 14.51], [0.918, 4.589, 17.442], [8.092, 8.292, 18.185], [6.786, 0.767, 11.681], [5.212, 3.197, 17.922], [5.377, 6.648, 19.312], [0.367, 2.333, 20.37], [5.397, 5.845, 22.656], [9.189, 7.59, 19.961], [5.728, 2.272, 20.966], [6.462, 0.056, 17.985], [3.71, 9.436, 22.615], [8.136, 1.165, 18.456], [10.454, 5.938, 20.872], [7.736, 7.623, 21.44], [4.292, 7.746, 17.915], [10.218, 3.442, 13.981], [5.912, 10.078, 13.854], [6.782, 4.846, 23.63], [7.186, 6.458, 18.061], [0.502, 7.546, 21.911], [5.63, 9.887, 22.596], [4.614, 9.7, 18.185], [6.565, 8.355, 19.661], [7.544, 2.711, 21.697], [10.228, 5.426, 18.897], [4.875, 9.604, 16.102], [6.528, 5.925, 20.862], [2.122, 2.508, 21.531], [1.795, 6.537, 17.607], [2.874, 0.58, 21.359], [6.195, 7.915, 22.767], [9.048, 10.014, 18.99], [6.484, 0.323, 15.84], [4.056, 7.192, 20.634], [6.515, 0.3, 20.979], [4.756, 4.132, 21.633], [9.847, 7.634, 17.242], [3.643, 6.576, 23.158], [3.057, 4.081, 20.492], [3.19, 7.35, 15.489], [2.932, 1.039, 16.019], [8.678, 9.302, 22.058], [10.022, 0.836, 21.502], [4.227, 2.402, 19.59], [9.034, 2.432, 23.736], [2.674, 10.224, 17.495], [1.97, 5.671, 21.124], [4.59, 1.322, 22.183], [1.771, 3.51, 14.394], [2.733, 4.432, 12.978], [8.312, 0.96, 22.617], [3.631, 10.041, 19.833], [10.353, 9.362, 20.729], [8.436, 4.087, 22.832], [9.43, 2.583, 18.964], [1.66, 3.591, 19.043], [6.771, 2.718, 19.093], [2.593, 7.704, 21.914], [1.588, 9.635, 21.663], [8.162, 3.464, 15.338], [9.961, 8.632, 13.519], [4.711, 1.526, 16.9], [1.94, 9.989, 18.894], [6.79, 3.93, 16.822], [8.162, 1.455, 16.466], [9.891, 7.346, 15.746], [0.702, 7.598, 18.079], [10.115, 1.522, 12.079], [8.245, 4.591, 18.445], [3.943, 9.138, 12.326], [7.367, 7.93, 15.167], [6.336, 2.305, 14.837], [8.101, 2.733, 13.068], [3.877, 0.79, 11.553], [1.816, 6.662, 15.219], [8.743, 7.485, 14.727], [10.437, 8.394, 11.637], [3.121, 7.186, 17.058]]}, "structure_after_r2SCAN": {"cell_angstrom": [10.5, 10.5, 29.0], "elements": "Si O O Si Si Si Si O O Si Si O Si O O O O O O Si O O Si O O O O Si O Si O Si O O O O O O Si O O O Si O Si O Si Si O Si O Si Si O O Si O O O O O O O Si O Si O O O O O O O O O O Hf O O O O O O Hf Hf O Hf Hf Hf Hf O Hf O O Hf Hf Hf O O O O O O Hf Hf O O O O O O O Hf O O Hf O O O O O Hf O Hf O O O O O O O Hf O Hf O Hf Hf O O O Hf O Hf Hf O Be O O Be Be O Tb O Be O O Tb Be O O Be", "tags": "11100111110010101000110110011010100010101011100001110010100110110111010111121121121111111211121121112122112111212211122121112212122112112111221111111111111111111", "positions_angstrom": [[1.051, 1.039, 12.855], [4.314, 4.887, 10.535], [3.55, 7.194, 11.907], [3.596, 3.694, 6.604], [5.059, 10.08, 8.424], [7.271, 2.573, 11.982], [3.231, 5.685, 11.479], [5.756, 2.831, 12.584], [4.061, 3.012, 14.625], [3.859, 8.574, 10.902], [6.963, 6.134, 8.191], [6.933, 4.547, 8.482], [1.015, 9.515, 10.697], [4.485, 0.013, 5.213], [8.05, 5.421, 14.264], [4.47, 0.942, 7.727], [1.754, 10.69, 11.64], [0.477, 1.61, 7.87], [4.698, 9.013, 7.276], [1.615, 8.083, 7.062], [5.569, 5.049, 14.131], [10.175, 5.802, 9.327], [4.222, 6.594, 6.556], [10.388, 4.24, 11.394], [7.775, 3.484, 10.761], [10.227, 4.294, 7.213], [6.672, 10.283, 8.59], [7.416, 10.117, 12.497], [2.203, 5.499, 15.554], [5.058, 1.201, 6.21], [1.912, 2.95, 16.182], [3.952, 9.093, 5.812], [10.425, 10.328, 9.763], [4.401, 7.62, 5.276], [2.312, 8.982, 5.853], [0.42, 6.954, 6.99], [5.008, 5.36, 18.724], [8.428, 6.353, 7.488], [4.211, 3.459, 9.719], [5.656, 6.439, 7.299], [2.322, 8.695, 10.216], [4.059, 3.789, 8.151], [5.519, 3.435, 14.13], [3.241, 2.467, 10.473], [7.1, 3.219, 9.309], [4.502, 2.638, 5.76], [7.608, 0.792, 7.691], [0.862, 3.185, 7.688], [8.03, 2.126, 8.562], [6.557, 7.485, 10.896], [2.13, 2.17, 13.18], [0.703, 4.859, 10.13], [9.959, 5.845, 7.729], [2.048, 3.235, 6.587], [7.204, 8.868, 11.51], [10.395, 0.1, 8.124], [7.284, 6.878, 9.603], [1.39, 3.783, 9.114], [3.802, 5.15, 5.955], [4.36, 10.042, 9.902], [0.7, 10.567, 14.077], [8.996, 0.065, 7.262], [6.512, 7.617, 14.522], [6.717, 6.168, 13.756], [0.916, 9.347, 7.863], [9.945, 3.291, 12.589], [5.66, 2.645, 9.756], [5.133, 7.785, 10.214], [6.688, 1.162, 6.375], [1.856, 5.8, 10.648], [2.917, 7.122, 7.471], [6.626, 6.441, 12.152], [1.843, 1.162, 19.619], [10.01, 4.738, 16.627], [1.659, 9.112, 19.13], [7.47, 0.77, 23.765], [4.625, 9.211, 14.299], [1.116, 7.772, 14.849], [9.4, 6.547, 22.125], [8.69, 10.004, 13.47], [7.9, 9.312, 16.308], [10.664, 4.506, 21.384], [3.453, 10.776, 14.286], [1.431, 4.992, 17.429], [8.727, 8.689, 18.205], [7.36, 1.001, 11.627], [5.694, 3.618, 17.952], [5.957, 7.21, 19.258], [0.95, 2.822, 20.33], [5.998, 6.347, 22.634], [9.803, 8.065, 19.947], [6.333, 2.785, 20.97], [6.892, 0.801, 17.706], [4.31, 9.938, 22.593], [8.686, 1.664, 18.295], [11.062, 6.438, 20.861], [8.336, 8.125, 21.419], [4.916, 8.353, 17.829], [10.534, 3.796, 14.02], [6.307, 10.393, 13.688], [7.382, 5.348, 23.608], [7.745, 6.917, 18.022], [1.102, 8.048, 21.889], [6.23, 10.389, 22.574], [5.063, 10.375, 17.991], [7.228, 8.841, 19.655], [8.144, 3.213, 21.675], [10.812, 5.877, 18.887], [5.33, 10.346, 15.912], [7.102, 6.444, 20.815], [2.722, 3.01, 21.51], [2.388, 7.026, 17.525], [3.474, 1.082, 21.337], [6.796, 8.418, 22.745], [9.528, 10.516, 18.909], [7.194, 0.596, 15.61], [4.628, 7.733, 20.572], [7.115, 0.802, 20.957], [5.356, 4.634, 21.611], [10.454, 8.065, 17.263], [4.243, 7.078, 23.137], [3.657, 4.58, 20.487], [3.713, 7.835, 15.473], [3.229, 1.467, 15.947], [9.278, 9.804, 22.036], [10.622, 1.338, 21.48], [4.798, 2.915, 19.662], [9.635, 2.934, 23.714], [3.06, 10.548, 17.362], [2.571, 6.173, 21.102], [5.19, 1.824, 22.161], [2.121, 3.933, 14.314], [2.923, 4.86, 12.821], [8.912, 1.463, 22.595], [4.165, 10.612, 19.71], [10.954, 9.873, 20.721], [9.036, 4.59, 22.81], [10.013, 3.032, 18.888], [2.265, 4.059, 19.008], [7.338, 3.147, 19.095], [3.193, 8.206, 21.892], [2.189, 10.137, 21.641], [8.634, 3.888, 15.385], [10.366, 8.837, 13.627], [4.673, 2.154, 17.116], [2.483, 10.448, 18.852], [7.34, 4.321, 16.871], [8.804, 1.847, 16.266], [10.407, 7.6, 15.818], [1.317, 8.054, 18.065], [10.264, 1.759, 12.207], [8.764, 5.039, 18.514], [4.29, 9.422, 12.274], [7.8, 8.136, 15.273], [6.666, 2.64, 14.977], [8.371, 3.088, 13.092], [3.935, 1.134, 11.937], [2.364, 7.046, 15.36], [9.2, 7.711, 14.883], [10.664, 8.592, 11.724], [3.723, 7.724, 17.041]]}, "notes_on_the_results": {"known_limit": "Where our DFT code holds a lanthanide's 4f shell in the core, it uses pslibrary's PAW files with an added f projector. That projector was set by agreement with VASP, so a repeat in VASP isn't wholly independent. "}, "run_times": ["melt and quench of 2 cells with the learned potential PET-MAD, 64 runs (161 atoms): 2,638 to 6,477 s each on 4 vCPUs (AMD EPYC, Intel Xeon).", "r²SCAN relaxation in our DFT code, 128 runs (161 atoms): 132 to 972 s each on 16 vCPUs (AMD EPYC, Intel Xeon).", "HSE06 single point in our DFT code, 4 runs (161 atoms): 801 to 875 s each on 16 vCPUs (AMD EPYC, Intel Xeon)."]}